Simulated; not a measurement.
{"formula": "Ni3Pt", "space_group": "I4/mmm", "property": "magnetic ground state among collinear orders", "method": {"name": "r²SCAN", "program": "dft", "known_error": "On metals of V to Ni other than oxides and halides in our tests, it told rightly whether a magnet has a net moment or is an antiferromagnet in 82 of 96, made strong magnets' net moments 14% too large on average, and gave moments to 13 of 22 that have no magnetic order. Its competing phases and elements may have used one too. Put on one zero, their energies agreed within 0.13 meV per atom in nine of ten, but about one magnetic run in fifty ended in another state."}, "notes": ["The moments are spins alone, and a site's is that within a sphere whose radius is about 0.4 of its atom's shortest bond.", "A label such as Ni1 counts that element's sites, in the structure's order.", "The values with spin–orbit coupling rest on a further run, with no atom moved and the spins started along c. All the others leave it out.", "Moments that are too large can reverse the polarisation's sign, as they do in iron.", "In our tests r²SCAN made most magnetic metals' net moments too large, a few by over half. A weak moment can be several times too large, and even a large one may not be real."], "caution": "Some of these results are doubtful; see the notes after them.", "values": {"magnetic_order": "ferromagnetic", "kind_of_order_is_decided_in_this_method": true, "net_moment_μB_per_formula_unit": 2.79, "magnetisation_T": 0.68, "site_moments_μB": {"Ni1": 0.83, "Ni2": 0.89, "Pt": 0.4}, "spin_polarisation_at_fermi_level_percent": -75, "with_spin_orbit": {"sizes_of_spin_moments_μB": {"Ni": 0.86, "Pt": 0.4}, "net_spin_moment_μB_per_formula_unit": 2.75}, "without_it_on_the_same_k_points": {"sizes_of_spin_moments_μB": {"Ni": 0.87, "Pt": 0.4}, "net_spin_moment_μB_per_formula_unit": 2.8}, "list_of_orders": [{"order": "parallel spins", "energy_meV_per_magnetic_atom": 0}, {"order": "spins opposed in half of the Ni2–Ni2 pairs at 2.57 Å and all at 3.61 Å (0.8 μB on only 2/3 of the Ni and no moment on Pt)", "energy_meV_per_magnetic_atom": 88}, {"order": "spins opposed in half of the Ni1–Ni2 pairs at 2.56 Å, all of the Ni2–Ni2 pairs at 2.57 Å and all at 3.61 Å (0.4 to 0.8 μB on Ni and 0.1 μB on Pt)", "energy_meV_per_magnetic_atom": 93}]}, "measured": ["Measured on Ni0.75Pt0.25 (alloy): saturation moment per atom 0.44 μB."], "structure": {"cell": {"a": 3.629, "c": 7.211}, "sites": [["Ni", "2a", 0, 0, 0], ["Ni", "4d", 0, 0.5, 0.25], ["Pt", "2b", 0, 0, 0.5]], "relaxed_in": "r²SCAN", "starting_structure": "a calculated one from the Materials Project"}, "ground_state": {"method": "r²SCAN", "program": "dft", "energy_above_hull_meV_per_atom": 0}, "notes_on_the_results": {"notes": ["By their coarse meshes of k-points, the list's energies can be several meV off.", "The polarisation is averaged over about 0.1 eV, and is negative since it favours the minority spin.", "This is the lowest state found from 15 collinear starts. The list's distances and energies, per Ni, are from rougher runs with fewer k-points, on the structure relaxed from parallel spins. With the two compared states relaxed and with the full k-points, the best other state lies 87 meV per Ni higher. The list leaves out further states, from +94 up."]}}